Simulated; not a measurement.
{"formula": "Cs2MnAuSe4", "space_group": "Amm2", "property": "magnetic ground state among collinear orders", "method": {"name": "r²SCAN+rVV10", "program": "dft", "known_error": "On insulators without a U in our tests, it told rightly whether a magnet has a net moment or is an antiferromagnet in 124 of 135, missed measured ordered moments by 0.4 μB on average, and gave an order to 9 of 22 that really have none. Its competing phases and elements may have used any of our builds. Put on one zero, their energies agreed within 0.13 meV per atom in nine of ten, but about one magnetic run in fifty ended in another state."}, "notes": ["The moments are spins alone, and a site's is that within a sphere whose radius is about 0.4 of its atom's shortest bond.", "A label such as Se1 counts that element's sites, in the structure's order.", "The values with spin–orbit coupling rest on a further run, with no atom moved and the spins started along c. All the others leave it out.", "Without a U, the gap in r²SCAN+rVV10 of a compound with moments on an open d shell can be several times too narrow."], "caution": "Some of these results are doubtful; see the notes after them.", "structure": {"cell": {"a": 7.185, "b": 6.25, "c": 14.577}, "sites": [["Cs", "2a", 0, 0, 0], ["Cs", "2b", 0.5, 0, 0.3425], ["Mn", "2a", 0, 0, 0.6764], ["Au", "2b", 0.5, 0, 0.6725], ["Se", "4c", 0.2413, 0, 0.5596], ["Se", "4c", 0.2471, 0, 0.7888]], "relaxed_in": "r²SCAN+rVV10", "starting_structure": "a calculated one from the Open Quantum Materials Database"}, "values": {"magnetic_order": "antiferromagnetic", "kind_of_order_is_decided_in_this_method": true, "net_moment_μB_per_formula_unit": 0.0, "site_moments_μB": {"Mn": [3.71, -3.71], "Se1": [0.04, -0.04], "Se2": [0.04, -0.04]}, "with_spin_orbit": {"sizes_of_spin_moments_μB": {"Mn": 3.71}}, "without_it_on_the_same_k_points": {"sizes_of_spin_moments_μB": {"Mn": 3.71}}, "list_of_orders": [{"order": "the ground state's order (spins opposed in none of the Mn–Mn pairs at 6.25 Å, all at 7.18 Å and all at 7.93 Å)", "energy_meV_per_magnetic_atom": -11.7}, {"order": "spins opposed in all of the Mn–Mn pairs at 6.25 Å, all at 7.18 Å and half at 7.93 Å", "energy_meV_per_magnetic_atom": -11.5}, {"order": "spins opposed in none of the Mn–Mn pairs at 6.25 Å, all at 7.18 Å and none at 7.93 Å", "energy_meV_per_magnetic_atom": -11.5}, {"order": "spins opposed in none of the Mn–Mn pairs at 6.25 Å, none at 7.18 Å and all at 7.93 Å", "energy_meV_per_magnetic_atom": -0.3}, {"order": "parallel spins", "energy_meV_per_magnetic_atom": 0}]}, "ground_state": {"method": "r²SCAN+rVV10", "program": "dft", "energy_above_hull_meV_per_atom": 109}, "notes_on_the_results": {"notes": ["By their coarse meshes of k-points, the list's energies can be several meV off.", "Spins are parallel out to 6.25 Å, and opposed in all of the Mn–Mn pairs at 7.18 Å and in all at 7.93 Å. The spins form alternating (102) layers, 5.1 Å apart. With its spins parallel, the net moment is 4.00 μB per formula unit, which counts the spin outside the spheres too.", "This is the lowest state found from six collinear starts. The list's distances and energies, per Mn, are from rougher runs with fewer k-points, on the structure relaxed from parallel spins. With the full k-points, and relaxed only where that promised a gain, this state lies 11.4 meV per Mn below parallel spins. Relaxing this order promised next to no gain, so its structure is the one to which the parallel start relaxed. The list leaves out further states, from −0.2 up."]}}